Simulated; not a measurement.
{"formula": "VPt", "space_group": "P4/mmm", "property": "surface energy and work function", "of": {"face": "(1 0 1)", "termination": "VPt, with VPt at 2.22 Å beneath it as cut"}, "method": {"name": "r²SCAN on a slab", "program": "dft", "known_error": "In our r²SCAN tests on four faces of Fe and Ni, work functions were 0.25 to 1.0 eV too low, and Fe's mean surface energy matched measurement; other magnets' are untested."}, "notes": ["Those differ slightly, which adds to the error of any difference between the runs, and can by itself fail a check.", "The slab was started in the crystal's magnetic order, and no other was tried at the face.", "The surface stress is rough: in our test on one face of a metal, it went from 0.8 to 1.9 N/m with the mesh and the thickness.", "The moments are sizes, for each element's outermost atoms, however deep those lie. Each is within a sphere whose radius is about 0.4 of its atom's shortest bond, so a change in that bond at the face changes the value by that alone.", "The cut breaks 31.3 V–Pt (2.72 Å), 7.8 Pt–Pt (2.71 Å) and 7.8 V–V (2.71 Å) bonds per nm², for the two new faces together.", "The slab is bare and stoichiometric. A learned potential (PET-OMat) chose its cut and starting positions, from which r²SCAN relaxed it. A reconstruction may have been missed, and no other thickness was tried.", "The values leave out spin–orbit coupling.", "The remaining notes are on the crystal's structure and ground state.", "A real form can lie above another if it is made at high pressure or temperature. DFT can also misrank two forms, as r²SCAN puts rutile above anatase, and hcp Co above bcc.", "r²SCAN can give a metal moments that are too large, or that the real one lacks, and can choose the wrong order."], "caution": "The crystal's structure or ground state is in some doubt; see the notes after the results.", "structure": {"cell": {"a": 2.706, "c": 3.878}, "sites": [["V", "1a", 0, 0, 0], ["Pt", "1d", 0.5, 0.5, 0.5]], "relaxed_in": "r²SCAN", "starting_structure": "a measured one from the Crystallography Open Database", "slab": {"atoms": 20, "thickness_A": 11.1, "surface_cell": {"a": 5.41, "b": 5.45, "gamma": 60.2}}}, "values": {"surface_energy_J_per_m2": 2.26, "work_function_eV": 4.71, "tensile_surface_stress_averaged_over_directions_N_per_m": 1.4, "outer_atoms_move_out_from_slab_middle_A": {"Pt": -0.03, "V": -0.01}, "moment_within_spheres_of_topmost_atoms_μB": {"V": 1.77}, "their_moment_within_spheres_in_the_crystal_μB": {"V": 1.1}}, "ground_state": {"method": "r²SCAN", "program": "dft", "energy_above_hull_meV_per_atom": 41, "magnetic_order": "antiferromagnetic"}, "notes_on_the_results": {"notes": ["The remaining notes are on the crystal's structure and ground state.", "The crystal lies 41 meV per atom above another structure of this formula, one from the Materials Project in space group Pmma."]}, "run_times": {"this_property": ["The learned potential PET-OMat, first guess at the structure, which DFT may not use (4 atoms): 7 s on 4 vCPUs (Intel Xeon).", "The learned potential PET-OMat, screening and relaxations of candidate slabs, 3 runs (at most 96 atoms): from 22 s (1 face) to 98 s (12 faces) on 16 vCPUs (AMD EPYC), summing to 2.4 min.", "r²SCAN relaxation in a fixed cell, 4 runs (spin-polarised, cell with vacuum): from 25 s (12 atoms, 100 k-points, 4 steps) to 68 s (32 atoms, 35 k-points, 4 steps) on 16 vCPUs (AMD EPYC), summing to 3.2 min.", "r²SCAN single point, 5 runs (spin-polarised): from 12 s (8 atoms, 1,700 k-points) to 87 s (32 atoms, 70 k-points, cell with vacuum) on 16 vCPUs (AMD EPYC), summing to 3.7 min.", "r²SCAN single point, 3 runs (4 atoms, spin-polarised): from 26 s (3,825 k-points) to 67 s (3,360 k-points) on 4 vCPUs (AMD EPYC), summing to 2.5 min.", "r²SCAN single point, 2 runs (spin-polarised, cell with vacuum): 2.5 min (16 atoms, 140 k-points) and 6.8 min (12 atoms, 225 k-points) on 16 vCPUs (AMD EPYC).", "r²SCAN relaxation in a fixed cell (16 atoms, 70 k-points, spin-polarised, cell with vacuum, 3 steps): 3.2 min on 16 vCPUs (AMD EPYC).", "Together these used 6.0 vCPU-hours.", "These runs were for 5 cuts of its faces together."]}}